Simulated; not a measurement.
{"formula": "CoZn", "space_group": "P4/nmm", "property": "magnetocrystalline anisotropy and orbital moments", "method": {"name": "r²SCAN with spin–orbit coupling, in the projected form, by second variation, summed by tetrahedra", "program": "dft", "known_error": "On 20 ferromagnetic metals in our tests, given their measured structures and orders, it had the measured easy direction for 16 and the anisotropy constant within a factor of two for 10, but another order can reverse its sign. r²SCAN has no unique form for spins that can tilt. On 60 random magnets with small cells, in the DFT code but with smearing, older PAW data and coarser k-meshes, the spin–orbit part in its multicollinear form, which we trust less, differed from the projected form's by a median of 21%, and had the other sign for 6. In the projected form, second variation came within 10% of self-consistent runs for 56 of the 58 of those that had both."}, "notes": ["The anisotropy is for 0 K, and includes the dipolar energy. We haven't tested the orbital moments against measurements.", "The remaining notes are on the crystal's structure and ground state.", "r²SCAN puts the magnetic metals Cr, Fe and Co too low in energy beside many of their compounds, so one that has been made can seem unstable, most of all where that element is among its competing phases.", "r²SCAN can give a metal moments that are too large, or that the real one lacks, and can choose the wrong order."], "caution": "Some of these results are doubtful; see the notes after them.", "structure": {"origin_choice": 2, "cell": {"a": 2.771, "c": 6.366}, "sites": [["Co", "2c", 0.25, 0.25, 0.1026], ["Zn", "2c", 0.25, 0.25, 0.6429]], "relaxed_in": "r²SCAN", "starting_structure": "a calculated one from the Alexandria database"}, "values": {"anisotropy_constant_MJ_per_m3": -0.31, "anisotropy_energy_meV_per_magnetic_atom": -0.047, "easy_plane_at_right_angles_to": "c", "direction_is_clear_of_the_k_point_error": true, "field_that_turns_it_out_of_the_plane_T": 0.92, "spin_magnetisation_T": 0.85, "orbital_moments_μB": {"spins along c": {"Co": 0.076}, "spins along a": {"Co": 0.081}}}, "ground_state": {"method": "r²SCAN", "program": "dft", "energy_above_hull_meV_per_atom": 59, "magnetic_order": "ferromagnetic"}, "notes_on_the_results": {"notes": ["Spin–orbit coupling is added to the collinear state by second variation. In r²SCAN the spin moments within atomic spheres are Co 1.90 μB.", "The spins lie in the plane at right angles to c. Along c they cost 0.047 meV per magnetic atom more, so K = −0.310 MJ/m³, to within about 0.030 from the k-points and how they are summed.", "In meV per magnetic atom, the energy along a less that along c is made of +0.0002 from spin–orbit coupling in second variation with smearing, −0.0093 from removing the smearing and −0.0382 from the dipolar fields between the atoms (without a sample's shape). Half the change in each element's spin–orbit energy is Co −0.0167, Zn +0.0151. That splits what two elements cause together equally between them, and would add up to the first part if second order were exact. The shares leave out what removing the smearing adds, so they are at best a rough guide to which element causes the anisotropy.", "Orbital moments are means over a site's atoms, projected on orthogonalised (Löwdin) atomic orbitals, in second variation, and positive where parallel to the atom's spin.", "As a magnet it has no easy axis, and so no magnetic hardness.", "The elements' parts nearly cancel, so second variation may be far off a self-consistent result.", "The dipolar part is summed over the spin density of the run without spin–orbit coupling. It leaves out each atom's field on itself, taking an atom to be all the points that lie nearest to it. With touching spheres as the atoms, it would be −0.0372 meV per magnetic atom, in place of −0.0382.", "In its projected form, r²SCAN sees the spin density only along the direction that is being tested, so a tilt of the spins away from that direction has no exchange field.", "By the DFT code's own check, second variation's spin–orbit part may be off even in sign, through terms of higher order in the coupling or too coarse a k-mesh.", "The finest k-mesh has 8,112 points. The directions' energies are summed on it by tetrahedra, which have no smearing but converge more slowly with the k-mesh. The density, the spin and orbital moments and the elements' shares have a Gaussian smearing of 0.1 eV. The PAW data and the cutoff, of 561 eV, are the defaults of the DFT code."]}, "run_times": {"this_property": ["r²SCAN single point (4 atoms, 1,014 k-points, spin-polarised): 14 s on 4 vCPUs (Intel Xeon).", "NumPy and SciPy, dipolar sum over the spin density: 2 s on 4 vCPUs (Intel Xeon).", "r²SCAN single point with force-theorem magnetic anisotropy, continued from the converged state (4 atoms, 1,014 k-points, 8,112-point k-mesh for the non-self-consistent bands, spin-polarised): 97 s on 4 vCPUs (Intel Xeon).", "Together these used 7.5 vCPU-minutes."]}}